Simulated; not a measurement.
{"material": "amorphous Ge₃₀Si₁₇S₃₀Te₂₃", "family": "selector and phase-change alloys", "design": {"base": "Ge", "second": "Si", "second_percent": 17, "third": "Te", "third_percent": 23, "fourth": "S", "fourth_percent": 30}, "nominal_atomic_percent": {"Ge": 30.0, "S": 30.0, "Si": 17.0, "Te": 23.0}, "method": "One cell of this glass, which learned potentials quenched from the melt and DFT then relaxed. One cell's values scatter about the glass's. The melts were cooled under a load, which was chosen to bring six trial glasses near their measured densities. So fast a quench leaves more disorder than a real glass has, and the composition may really crystallise or unmix. VASP then calculated the cells in r²SCAN+rVV10 at one k-point, without spin. A cell counts as relaxed if no force is over 0.15 eV/Å. A learned potential proposes how the ions follow a strain or a field, and directions in which it slides are pinned. That can leave one cell's modulus a fifth too high. The moduli are Voigt's averages, an upper bound. Neighbours are counted within 0.4 Å of the sum of their covalent radii but not across four-membered rings, and their means are over the atoms. The mean bond length averages each kind of bond's median. The formation energy is from the elements' crystals and molecules, whose runs had their own cutoff and k-meshes, with no correction. The electrons' responses are plain r²SCAN's. The spectrum is of independent electrons on a finer mesh, with the empty bands raised by HSE06's shift. Tauc's line is fitted where α is 100,000 to 400,000 per cm. The index is at 1550 nm, from that spectrum alone. The index leaves out the defects' absorption, below the Tauc gap or under 0.25 eV in r²SCAN. A nearly gapless cell's index can be a fifth from the others'.", "check_against_measurements": {"summary": "Against measurements on chalcogenide films and glasses, this method's mean error, and its root-mean-square error in a change, were: density 3% low and 4% (32 cases, and 1 with no value); Young's modulus 14% low and 20% (32 cases); index 7% high and 11% (18 cases); dielectric constant κ 4% high and 24% (8 cases, and 2 with no value); Tauc gap 22% low and 29% (27 cases). Over amorphous materials of all sorts, they were 1% high and 2% for 50 bond lengths, and 1% high and 13% for 53 coordination numbers. Between like materials the Tauc gap did no better than predicting no change. There were too few cases to judge dielectric constant κ. No formation energy or thermal conductivity was compared.", "properties": {"density": {"bar": "met", "least_change_taken_as_resolved": "10%"}, "Young's modulus": {"bar": "missed, with an error in a change of 20%, against a bar of 13% and 44% for predicting no change", "least_change_taken_as_resolved": "22%"}, "refractive index": {"bar": "missed, with an error in a change of 11%, against a bar of 3.5% and 22% for predicting no change", "least_change_taken_as_resolved": "13%"}, "mean bond length": {"bar": "missed, with an error in a change of 2.7% among films, against a bar of 2% and 22% for predicting no change", "least_change_taken_as_resolved": "4%"}, "mean coordination number": {"bar": "missed, with an error in a change of 13% (15% among films), against a bar of 10% and 69% for predicting no change", "least_change_taken_as_resolved": "17%"}}, "failed": {"Tauc gap, between like materials": "an error in a change of 29%, against a bar of 9% and 24% for predicting no change"}}, "atoms_in_the_cell": {"Ge": 30, "S": 30, "Si": 17, "Te": 23}, "density_g_per_cm3": 3.806, "youngs_modulus_gpa": 22.156, "mean_coordination": 2.98, "mean_bond_length_angstrom": 2.439, "formation_energy_ev_per_atom": -0.214, "bulk_modulus_gpa": 18.231, "shear_modulus_gpa": 8.538, "failures": [], "structure_from_the_learned_potential": {"cubic_cell_side_angstrom": 14.269, "positions_angstrom": {"Ge": [[0.147, 9.162, 1.348], [6.498, 11.041, 10.088], [3.23, 0.054, 2.639], [10.151, 13.205, 7.006], [3.027, 0.481, 9.359], [4.447, 2.397, 10.863], [5.294, 4.711, 11.735], [13.793, 8.468, 9.573], [3.808, 8.533, 3.542], [2.492, 3.504, 13.483], [13.881, 8.921, 7.136], [4.313, 3.727, 7.482], [5.067, 6.942, 10.662], [2.92, 14.018, 6.814], [12.383, 7.627, 0.411], [3.647, 7.441, 5.818], [0.928, 11.074, 6.78], [6.467, 6.769, 8.664], [1.085, 6.369, 9.441], [4.053, 7.517, 0.271], [12.924, 3.964, 0.688], [5.37, 5.79, 6.732], [8.637, 5.531, 9.165], [4.584, 13.038, 0.944], [11.703, 7.744, 10.614], [13.21, 5.738, 13.288], [8.547, 7.569, 12.235], [3.705, 11.074, 3.356], [3.222, 11.579, 7.61], [3.956, 9.199, 7.534]], "S": [[13.842, 2.674, 7.865], [8.132, 0.291, 0.778], [12.251, 8.526, 5.621], [9.254, 9.886, 4.771], [12.191, 5.586, 3.928], [8.759, 6.375, 5.213], [11.545, 5.096, 7.246], [8.172, 12.266, 12.373], [1.345, 0.367, 13.473], [4.477, 1.972, 2.141], [13.205, 11.999, 13.856], [5.078, 11.778, 5.135], [14.123, 13.82, 1.981], [7.99, 1.166, 11.713], [10.571, 2.197, 8.93], [11.817, 11.767, 4.147], [9.625, 11.257, 1.399], [8.219, 3.012, 6.103], [6.049, 0.856, 5.093], [8.454, 13.137, 3.763], [11.193, 11.136, 7.598], [6.305, 11.535, 1.194], [11.036, 13.667, 10.874], [6.296, 4.205, 3.578], [11.472, 1.86, 5.541], [5.146, 14.125, 13.209], [0.722, 8.954, 13.287], [0.788, 0.17, 10.053], [12.455, 1.913, 14.143], [9.849, 3.029, 2.675]], "Si": [[11.348, 0.15, 8.854], [9.809, 11.513, 3.51], [8.022, 12.661, 1.727], [7.226, 4.822, 5.422], [0.037, 1.216, 0.663], [8.899, 13.654, 10.878], [13.622, 10.364, 12.562], [10.603, 5.226, 5.319], [11.794, 2.956, 7.374], [11.199, 4.677, 2.254], [11.159, 10.349, 5.659], [13.715, 0.595, 8.491], [9.931, 3.132, 4.815], [5.095, 2.487, 4.066], [0.784, 12.861, 0.271], [4.375, 13.779, 4.813], [7.242, 14.062, 13.175]], "Te": [[14.013, 10.995, 10.219], [6.119, 8.776, 12.184], [2.737, 11.306, 0.069], [6.546, 9.314, 7.811], [2.967, 2.9, 5.406], [1.138, 6.754, 6.46], [11.311, 9.249, 12.807], [10.028, 6.529, 1.037], [5.893, 7.726, 2.26], [1.445, 5.818, 12.581], [0.233, 13.675, 6.318], [11.756, 5.23, 11.204], [2.549, 3.673, 9.366], [3.799, 12.028, 10.152], [1.16, 10.894, 4.211], [1.052, 3.349, 1.684], [6.125, 2.359, 8.728], [7.905, 13.187, 8.641], [4.747, 4.843, 0.053], [1.942, 7.185, 2.153], [9.365, 8.179, 9.595], [2.944, 8.302, 9.921], [7.93, 4.948, 11.798]]}}, "structure_relaxed_by_dft": {"cubic_cell_side_angstrom": 14.193, "positions_angstrom": {"Ge": [[0.086, 9.142, 1.379], [6.668, 10.739, 9.924], [3.148, 0.07, 2.676], [10.262, 13.121, 6.93], [2.922, 0.638, 9.371], [4.553, 2.292, 10.931], [5.258, 4.674, 11.704], [13.634, 8.337, 9.243], [3.734, 8.358, 3.638], [2.561, 3.436, 13.504], [14.014, 8.738, 6.827], [4.31, 3.586, 7.523], [4.972, 6.904, 10.635], [2.739, 0.022, 6.81], [12.284, 7.601, 0.406], [3.524, 7.197, 5.844], [0.863, 11.191, 6.726], [6.396, 6.689, 8.66], [0.984, 6.31, 9.431], [3.968, 7.516, 0.303], [12.838, 3.935, 0.681], [5.31, 5.656, 6.758], [8.556, 5.479, 9.151], [4.578, 12.97, 1.024], [11.64, 7.663, 10.476], [13.17, 5.714, 13.214], [8.501, 7.534, 12.253], [3.727, 10.887, 3.491], [3.317, 11.632, 7.423], [3.71, 9.067, 7.474]], "S": [[13.695, 2.859, 8.079], [8.198, 0.309, 0.643], [12.256, 8.457, 5.4], [9.253, 9.948, 4.815], [12.087, 5.573, 3.86], [8.656, 6.403, 5.159], [11.435, 5.22, 7.227], [8.065, 12.151, 12.235], [1.415, 0.383, 13.403], [4.52, 1.909, 2.104], [13.199, 11.965, 13.588], [4.861, 11.746, 5.483], [14.001, 13.71, 1.906], [7.839, 1.101, 11.505], [10.383, 2.243, 8.886], [11.846, 11.746, 4.048], [9.603, 11.185, 1.39], [8.167, 3.018, 6.109], [5.981, 0.841, 5.138], [8.507, 13.185, 3.701], [11.402, 11.095, 7.493], [6.339, 11.515, 1.234], [10.942, 13.627, 10.804], [6.259, 4.185, 3.551], [11.491, 1.986, 5.576], [5.088, 14.068, 13.215], [0.732, 8.858, 13.274], [0.707, 0.127, 10.022], [12.396, 1.896, 13.993], [9.758, 2.998, 2.702]], "Si": [[11.261, 0.225, 8.808], [9.818, 11.516, 3.486], [8.061, 12.658, 1.682], [7.169, 4.807, 5.39], [0.029, 1.19, 0.618], [8.813, 13.515, 10.734], [13.635, 10.253, 12.41], [10.51, 5.287, 5.288], [11.687, 3.077, 7.431], [11.085, 4.638, 2.214], [11.238, 10.309, 5.553], [13.6, 0.725, 8.488], [9.884, 3.167, 4.834], [5.088, 2.448, 4.025], [0.801, 12.784, 0.218], [4.228, 13.786, 4.892], [7.18, 13.958, 13.046]], "Te": [[14.025, 10.815, 10.042], [6.061, 8.665, 12.241], [2.774, 11.197, 0.171], [6.348, 9.132, 7.604], [2.953, 2.923, 5.353], [1.078, 6.338, 6.48], [11.292, 9.191, 12.661], [9.892, 6.491, 0.993], [5.845, 7.781, 2.272], [1.484, 5.739, 12.569], [0.178, 13.938, 6.231], [11.684, 5.155, 11.168], [2.6, 3.577, 9.449], [4.165, 11.941, 9.921], [1.187, 11.156, 4.129], [1.018, 3.291, 1.72], [6.11, 2.17, 8.714], [7.971, 12.921, 8.433], [4.75, 4.856, 0.133], [1.799, 7.118, 2.214], [9.273, 8.132, 9.548], [2.856, 8.285, 9.919], [7.903, 4.906, 11.808]]}}, "run_times": ["melt and quench on a learned NEP in LAMMPS, and an anneal on PET-MAD-S 1.6, 6 runs (100 atoms): 1,323 to 1,608 s each on 4 vCPUs (AMD EPYC).", "r²SCAN+rVV10 relaxation in VASP, 6 runs (100 atoms): 512 to 960 s each on 16 vCPUs (AMD EPYC, Intel Xeon).", "r²SCAN response to a field in VASP, 4 runs (100 atoms): 2,075 to 3,608 s each on 16 vCPUs (AMD EPYC, Intel Xeon).", "r²SCAN+rVV10 force constants in VASP, 4 runs (100 atoms): 386 to 826 s each on 16 vCPUs (AMD EPYC, Intel Xeon).", "r²SCAN+rVV10 elastic constants in VASP, 6 runs (100 atoms): 671 to 1,680 s each on 16 vCPUs (AMD EPYC, Intel Xeon).", "HSE06 levels in VASP, 4 runs (100 atoms): 147 to 284 s each on 16 vCPUs (AMD EPYC, Intel Xeon).", "r²SCAN optical spectrum in VASP, 4 runs (100 atoms): 436 to 946 s each on 16 vCPUs (AMD EPYC, Intel Xeon)."]}